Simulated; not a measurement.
{"formula": "Bi2TeSe2", "space_group": "R-3m", "property": "phonon spectrum", "method": {"name": "harmonic phonons by finite displacements in r²SCAN+rVV10", "program": "The DFT code for the forces and phonopy 4.13 for the interpolation, with our own scripts for the force constants and sums", "known_error": "In our tests of r²SCAN on insulators without moments, the highest optical frequency at Γ, without any longitudinal shift, was typically 1.3% from the measured one (91 crystals) and the entropy at 298 K 1.2% (62), with nine in ten within about 6 and 4%, but one soft polar mode was 30% too low."}, "notes": ["The force constants are from frozen waves at 8 distinct wavevectors, on a superlattice that is at least 16 Å across.", "The LO–TO splitting is from Born charges and ε∞ found by perturbation theory with r²SCAN.", "The sums over the modes are given whether or not the crystal survives to each temperature, and leave out anharmonicity and thermal expansion.", "An instability between the calculated wavevectors could be missed, as could a weak one to a uniform strain.", "The Debye temperature is that of a Debye spectrum with the same mean frequency, and can lie far from the usual one, which rests on the sound waves.", "The dispersion's lines are in the reciprocal axes of the conventional cell, and run from Γ up to the wave that doubles the primitive cell. A point with * is interpolated, which is least sure for the lowest branches, and can make a real mode imaginary. At ζ = 0 the longitudinal modes have their shift for that direction.", "Wavevectors q are in the reciprocal axes of the conventional cell.", "The vibrations are calculated without spin–orbit coupling, which can shift them with such heavy atoms.", "The remaining notes are on the crystal's structure and ground state.", "The ground state's two gaps alone don't show whether spin–orbit coupling has inverted the bands.", "Without spin–orbit coupling, the gap in r²SCAN+rVV10 of a compound of Pb, Bi or Po can be far wider than the real one, as it is in PbTe and Bi₂Te₃.", "With spin–orbit coupling a gap in r²SCAN+rVV10 is usually too narrow, unless the bands are inverted, so it needn't be nearer the real one than the gap without."], "caution": "The crystal's structure or ground state is in some doubt; see the notes after the results.", "values": {"has_imaginary_modes": false, "highest_frequency_cm-1": 171, "optical_frequencies_at_gamma_cm-1": [42, 42, 65, 65, 71, 118, 118, 121, 135, 135, 159, 171], "frequencies_at_zone_boundary_cm-1": {"q = (0, 0, 3/2)": [16, 16, 25, 40, 40, 65, 75, 75, 126, 126, 128, 128, 131, 168, 170], "q = (1/2, 0, 1/2)": [33, 40, 57, 58, 64, 76, 85, 91, 109, 116, 120, 128, 132, 145, 157], "q = (0, 1/2, 1)": [34, 41, 56, 57, 65, 82, 84, 89, 110, 110, 123, 128, 134, 149, 154]}, "dispersion_cm-1": {"(ζ, 0, 0)": {"ζ = 0": [0, 0, 0, 42, 42, 65, 71, 104, 118, 121, 135, 135, 159, 161, 171], "ζ = 3/8*": [40, 41, 50, 51, 64, 78, 79, 92, 96, 115, 122, 130, 138, 149, 158], "ζ = 3/4": [32, 36, 44, 46, 62, 68, 76, 78, 102, 119, 125, 139, 146, 154, 162], "ζ = 9/8*": [19, 21, 35, 42, 51, 65, 74, 92, 105, 121, 128, 138, 147, 164, 168], "ζ = 3/2": [34, 41, 56, 57, 65, 82, 84, 89, 110, 110, 123, 128, 134, 149, 154]}, "(ζ, ζ, 0)": {"ζ = 0": [0, 0, 0, 42, 42, 65, 71, 104, 118, 121, 135, 135, 159, 161, 171], "ζ = 1/6*": [34, 40, 45, 57, 57, 70, 73, 91, 92, 120, 120, 137, 148, 149, 157], "ζ = 1/4": [39, 44, 59, 62, 67, 71, 80, 88, 101, 121, 128, 132, 139, 143, 148], "ζ = 1/3*": [44, 47, 56, 70, 71, 78, 80, 92, 94, 126, 129, 133, 135, 144, 144], "ζ = 1/2": [34, 41, 56, 57, 65, 82, 84, 89, 110, 110, 123, 128, 134, 149, 154]}, "(0, 0, ζ)": {"ζ = 0": [0, 0, 0, 42, 42, 65, 65, 71, 118, 118, 130, 135, 135, 167, 171], "ζ = 3/8*": [6, 6, 9, 41, 41, 66, 66, 70, 119, 119, 130, 134, 134, 167, 171], "ζ = 3/4*": [11, 11, 16, 41, 41, 68, 70, 70, 121, 121, 130, 133, 133, 167, 171], "ζ = 9/8*": [15, 15, 22, 40, 40, 66, 73, 73, 123, 123, 130, 130, 131, 168, 171], "ζ = 3/2": [16, 16, 25, 40, 40, 65, 75, 75, 126, 126, 128, 128, 131, 168, 170]}}, "density_of_states": {"bin_width_cm-1": 10, "percent_of_modes": [0, 1, 2, 8, 8, 9, 8, 8, 7, 7, 2, 5, 10, 8, 8, 6, 2, 0]}, "mean_frequency_cm-1": 94, "mean_frequency_by_element_cm-1": {"Bi": 70, "Te": 93, "Se": 118}, "debye_temperature_of_the_mean_frequency_K": 180, "widest_gap_cm-1": 0, "zero_point_energy_meV_per_atom": 17.4, "vibrational_free_energy_meV_per_atom": {"50 K": 16, "100 K": 7, "200 K": -25, "298 K": -69, "600 K": -249, "1000 K": -547}, "vibrational_entropy_J_per_K_mol_atoms": {"50 K": 9.9, "100 K": 22.4, "200 K": 38.2, "298 K": 47.8, "600 K": 65.1, "1000 K": 77.8}, "isochoric_heat_capacity_J_per_K_mol_atoms": {"50 K": 14.4, "100 K": 21.1, "200 K": 23.9, "298 K": 24.4, "600 K": 24.8, "1000 K": 24.9}, "isochoric_specific_heat_at_298_K_J_per_g_K": 0.174, "mean_on_site_force_constant_N_per_m": {"Bi": 78, "Te": 70, "Se": 70}, "rms_displacement_along_one_axis_at_298_K_Å": {"Bi": 0.119, "Te": 0.105, "Se": 0.113}, "rms_displacement_along_one_axis_at_0_K_Å": {"Bi": 0.038, "Te": 0.04, "Se": 0.046}, "rms_displacement_by_axis_at_298_K_Å": {"Bi": {"c": 0.131, "perpendicular to c": 0.112}, "Te": {"c": 0.11, "perpendicular to c": 0.103}, "Se": {"c": 0.114, "perpendicular to c": 0.113}}}, "measured": ["Measured: highest zone-centre phonon 159 cm⁻¹ (rhombohedral tetradymite-type, 300 K, polarised micro-Raman)."], "structure": {"cell": {"a": 4.236, "c": 29.873}, "sites": [["Bi", "6c", 0, 0, 0.4043], ["Te", "3a", 0, 0, 0], ["Se", "6c", 0, 0, 0.2122]], "relaxed_in": "r²SCAN+rVV10", "starting_structure": "a calculated one from the Materials Project"}, "ground_state": {"method": "r²SCAN+rVV10", "program": "dft", "energy_above_hull_meV_per_atom": 41, "magnetic_order": "none"}, "notes_on_the_results": {"notes": ["The optical frequencies at Γ are without the shift of the longitudinal modes, which takes none above the highest.", "The zone's boundary is listed only where a wave doubles the cell. The softest mode there has 71% of its kinetic energy on Bi, 16% on Se and 13% on Te, and moves the atoms mostly perpendicular to c. Bi moves furthest.", "The spectrum has no gap wider than 6 cm⁻¹.", "The remaining notes are on the crystal's structure and ground state.", "Another structure of this formula, one from the Materials Project in space group R3m, lies 40 meV per atom below the crystal."]}, "run_times": {"this_property": ["r²SCAN+rVV10 single point (5 atoms, 512 k-points): 16 s on 4 vCPUs (AMD EPYC).", "r²SCAN+rVV10 single point, 39 runs: from 18 s (5 atoms, 512 k-points) to 98 s (20 atoms, 128 k-points) on 16 vCPUs, summing to 34 min.", "r²SCAN DFPT permittivity and Born charges with their ground state (5 atoms, 200 k-points, 1,350-point k-mesh for the density and further k-points of its own for the field's response): 5 s on one H100 GPU.", "phonopy, phonon spectrum and thermal properties from given force constants (5 atoms): 2 s on 4 vCPUs (AMD EPYC).", "phonopy, phonon density of states from given force constants (5 atoms): 1 s on 4 vCPUs (AMD EPYC).", "phonopy, phonon dispersion from given force constants (5 atoms): 1 s on 4 vCPUs (AMD EPYC).", "Together these used 9.0 vCPU-hours and 5 s of an H100."]}}